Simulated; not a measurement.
{"formula": "SrPa2Se6", "space_group": "P-31m", "property": "electric field gradients and quadrupole couplings", "method": {"name": "r²SCAN+rVV10", "program": "dft", "known_error": "In our tests on 74 crystals, 83 quadrupole couplings of various elements lay typically 10% from the measured ones, and within 25% four times in five, though small ones can be far off."}, "notes": ["The gradients are for atoms at rest. Vzz is the tensor's principal value of largest size. A coupling is the size of eQVzz/h, for the isotope's tabulated quadrupole moment Q (Stone, IAEA, INDC(NDS)-0833, 2021). The gradients are calculated with harder PAW data than usual, which can change the gradients at elements other than Pa by about a tenth.", "Spin–orbit coupling is left out, which can move the gradients at and beside Pa. In our tests it moved some heavy elements' by next to nothing, and Bi's in Bi₂Se₃ by over half.", "The remaining notes are on the crystal's structure and ground state.", "Few compounds of Pa have been made, so a missing competing phase is likelier than usual.", "The gap in r²SCAN+rVV10 is typically 20 to 30% too narrow, by our tests.", "With spin–orbit coupling a gap in r²SCAN+rVV10 is usually too narrow, so it needn't be nearer the real one than the gap without."], "caution": "Some of these results are doubtful; see the notes after them.", "values": {"sites": {"Sr": {"Vzz_1e21_V_per_m2": 1.01, "asymmetry": 0.0, "isotope": "87Sr", "quadrupole_coupling_size_MHz": 7.44, "highest_NQR_line_MHz": 1.24}, "Pa": {"Vzz_1e21_V_per_m2": 3.97, "asymmetry": 0.0, "Vzz_axis": "along c"}, "Se": {"Vzz_1e21_V_per_m2": 1.6, "asymmetry": 0.83}}}, "structure": {"cell": {"a": 7.214, "c": 6.399}, "sites": [["Sr", "1a", 0, 0, 0], ["Pa", "2d", "1/3", "2/3", 0.5], ["Se", "6k", 0.3681, 0, 0.258]], "relaxed_in": "r²SCAN+rVV10", "starting_structure": "a calculated one from the Alexandria database"}, "ground_state": {"method": "r²SCAN+rVV10", "program": "dft", "energy_above_hull_meV_per_atom": 25, "magnetic_order": "none"}, "notes_on_the_results": {"notes": ["Where the asymmetry is near 1, Vzz's sign and axis say little."]}, "run_times": {"this_property": ["r²SCAN+rVV10 single point with electric field gradients (9 atoms, 150 k-points, 800 eV cutoff): 3.3 min on 4 vCPUs (Intel Xeon)."]}}